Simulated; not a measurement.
{"step": "SiH3OC(CH3)(CHC(CH3)(O))* → acac* + SiH3*", "abbreviations": {"acac": "acetylacetonate, C5H7O2"}, "face": "Rh(100)", "about": "Part of a network of reactions for the thermal atomic layer deposition of Rh on itself. The slab was cut from the crystal at rev-vdW-DF2's lattice (a = 3.811 Å), and is 7.6 Å thick, with its lowest 60% of atoms held. In rev-vdW-DF2 its surface energy is 14% above that of the lowest face that was tried, (111). In rev-vdW-DF2's tests of this slab with Cl, CO and an adatom, a finer k-mesh than the energies' moved an energy of adsorption by up to 0.01 eV (0.6%), a wider cell (where the site was the same) by 0.007 eV (0.4%), and more held layers by 0.02 eV (1.1%), where the percentages are of those energies' mean size.", "method": "Plane-wave PAW DFT in our DFT code. rev-vdW-DF2 made the structures and vibrations, from starts that learned potentials proposed, and r²SCAN+rVV10, optB88-vdW and RPBE are single points on those structures. optB88-vdW is close kin to rev-vdW-DF2, so their agreement shows little, and RPBE has no dispersion, so it binds large fragments too weakly. A star marks what is adsorbed. Each fragment is alone in its cell on a clean face, where a film that grows is crowded and rough. Energies are electronic, with no zero-point energy unless they say so. The slab is Rh80, with its lowest 48 atoms held, in a cell of 1.16 nm² by 27.5 Å, with a dipole correction. Its k-mesh is 2×2 shifted for structures and 3×3 for energies, which are extrapolated from a Gaussian smearing of 0.2 eV. Each energy had a search for lower electronic states. rev-vdW-DF2's also tested for a magnet, and the other methods have spin only where it found one. Wavenumbers are with the slab held still, so by the reduced mass the stretch of a bond to one of its atoms is too low, by up to about half where that atom is much the lighter. Reactants and products are each at their lowest found, and apart, from runs that aren't among those timed here. For a metal complex that any cycle doses, a whole silane, H2, O2, O3 and N2O, that is only among the forms in which it lands from the gas. Free molecules and solids were relaxed in rev-vdW-DF2 too, in cells and meshes of their own, and each method has one cutoff for them and the slab. Atoms count as bonded within 1.22 times the sum of their covalent radii plus 0.1 Å, and hollows of different stacking aren't told apart.", "search": "The learned potential PET-MAD began 18 scans and 40 guesses with the bonds half made, and refined the lowest. Another learned potential climbed from 32 copies of the lowest tops. DFT tried 2 of the lowest paths, and a lower one may exist. Moves between sites and conformers are taken to be faster than the step. One calculator jumped between all these structures, which is the likely cause of any warning on its trajectory's energy.", "known_errors": ["Against 15 barriers of small molecules on Ru, Rh, Ir and NiAl, derived from measurements (three are those of functionals that match molecular beams, one of them RPBE), the mean absolute error was 0.41 eV (46% of the mean size) in rev-vdW-DF2, 0.50 (55%) in r²SCAN+rVV10, 0.35 (39%) in optB88-vdW and 0.16 (18%) in RPBE. On average rev-vdW-DF2 put the 7 from the gas 0.56 eV (77%) too low, the 5 splittings on the surface 0.29 eV (31%) too low and the 3 recombinations 0.28 eV (22%) too high. In rev-vdW-DF2, 29 differences between them of over 0.2 eV (0.87 on average) were 58% off, and 86% had the right sign. So rev-vdW-DF2 missed our pass mark (0.2 eV and 25%, with differences under 50% off and 85% right in sign). RPBE met it. Trends between faces are barely tested. No measured case had a halogen, a precursor or a large ligand, or was on Mo or a silicide.", "A random 162 steps were searched again on PET-MAD alone, about three times as hard and from another seed. In rev-vdW-DF2 its top was over 0.1 eV lower (about 14% of a typical barrier) in 24, and that much higher in 11. Only 10 of the lower ones were converged saddles that lead to the products, and those were at most 0.5 eV lower.", "As a test of the program alone, VASP made r²SCAN+rVV10 single points on the same structures for 1099 steps of smaller fragments without spin. Its barriers differed from our DFT code's by a mean 0.004 eV (0.6% of their mean size), and by at most 0.03."], "outcome": "On the lowest proposed path DFT couldn't converge this step's saddle, so the barrier is only an estimate, which may be too high or too low. The top is no stationary point: DFT relaxed it with its reacting coordinates held where PET-MAD's path was highest, and with springs on any other bond within the adsorbate that was about to part. Its distances from the slab were held too, as a first relaxation slid away from that point or was otherwise unsound. ", "in_rev-vdW-DF2": {"apart": {"acac*": "C to 1 Rh (×2); O to 1 Rh (×2); C to 2 Rh"}, "at_the_top": {"bonds_to_the_slab_Å": {"O6–Rh(s)": [2.17, 2.26]}, "own_bonds_Å": {"C1–C5": 1.49, "C5–O6": 1.29, "C5–C7": 1.42, "C7–C9": 1.38, "C9–C10": 1.47, "C9–O14": 1.35, "O14–Si15": 1.68, "Si15–H16": 1.49, "Si15–H17": 1.48, "Si15–H18": 1.49}, "bader_charge_e": -0.07, "bader_charges_e": {"C1": -0.02, "C5": 0.75, "O6": -1.09, "C7": -0.03, "C9": 0.57, "C10": -0.0, "O14": -1.35, "Si15": 2.8}, "work_function_eV": {"clean": 5.37, "with_it": 4.01}, "d_band_centre_of_the_bonded_atoms_when_clean_eV": -1.69, "largest_move_of_a_slab_atom_Å": 0.09, "wavenumbers_cm-1": "14i 22 40 60 80 96 110 137 151 170 174 213 252 264 352 418 469 495 546 606 691 708 744 786 879 920 927 934 956 971 975 1005 1011 1183 1271 1289 1293 1344 1354 1362 1402 1418 1433 1542 2167 2185 2222 2531 2551 2968 2987 3043 3055 3072", "structure_Å": "C1 0.00 0.00 2.95; H2 -0.04 0.80 2.15; H3 -0.07 0.50 3.92; H4 -0.88 -0.64 2.77; C5 1.26 -0.77 2.77; O6 1.33 -1.60 1.79; C7 2.34 -0.51 3.66; H8 2.15 0.32 4.35; C9 3.54 -1.18 3.79; C10 3.96 -2.37 3.04; H11 4.74 -2.92 3.59; H12 3.13 -3.02 2.78; H13 4.42 -2.04 2.06; O14 4.46 -0.74 4.68; Si15 4.41 0.63 5.65; H16 3.25 0.53 6.58; H17 5.68 0.59 6.39; H18 4.29 1.85 4.80; Rh(s) -0.01 -1.65 0.08; Rh(s) 2.78 -1.62 0.06"}}, "notes": ["SiH3OC(CH3)(CHC(CH3)(O))* has no energy, as it relaxed to cyclo[C(CH3)(CHC(CH3)(O))OSi]* + 3 H*.", "SiH3* has no energy, as it relaxed to SiH* + 2 H*."], "doubts": ["Some of these results are doubtful; see the notes after them."], "notes_on_the_results": {"doubts": ["On PET-MAD the molecule broke as it landed in 105 of 112 tries, so it probably also has a faster way to split than this one."]}, "run_times": ["a search for a fragment's poses with the learned potential PET-MAD (98 atoms): 1,355 s on 16 vCPUs (AMD EPYC).", "a search for a step's saddles with the learned potential PET-MAD (98 atoms): 1,541 s on 16 vCPUs (Intel Xeon).", "rev-vdW-DF2 search for a saddle and its ends in our DFT code, with the learned potential PET-MAD choosing the steps (98 atoms): 2,658 s on 16 vCPUs (AMD EPYC).", "rev-vdW-DF2 relaxation of a slab in our DFT code (80 atoms): 67 s on 16 vCPUs (Intel Xeon).", "rev-vdW-DF2 single point on a slab in our DFT code, with a search for lower electronic states, 3 runs (80 to 98 atoms): 27 to 947 s each on 16 vCPUs (AMD EPYC).", "r²SCAN+rVV10 single point on a slab in our DFT code, with a search for lower electronic states, 2 runs (80 to 98 atoms): 194 to 311 s each on 16 vCPUs (AMD EPYC, Intel Xeon).", "optB88-vdW single point on a slab in our DFT code, with a search for lower electronic states, 2 runs (80 to 98 atoms): 53 to 135 s each on 16 vCPUs (AMD EPYC, Intel Xeon).", "RPBE single point on a slab in our DFT code, with a search for lower electronic states, 2 runs (80 to 98 atoms): 59 to 170 s each on 16 vCPUs (AMD EPYC, Intel Xeon).", "searches for saddles and their ends with a learned potential, and not DFT (98 atoms): 24 s on one shared H100.", "rev-vdW-DF2 relaxation of a held top in our DFT code, with the learned potential PET-MAD choosing the steps (98 atoms): 259 s on 16 vCPUs (AMD EPYC).", "rev-vdW-DF2 force constants of an adsorbate by finite differences in our DFT code, 3 runs (98 atoms): 934 to 1,730 s each on 16 vCPUs (AMD EPYC, Intel Xeon)."]}